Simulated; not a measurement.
{"reaction": "SnMe3(NCO) → SnMe3 + NCO", "what": "Loss of NCO from (isocyanato)trimethyltin as a radical, in the gas", "ligands": {"Me": "methyl", "NCO": "isocyanato"}, "about": "Each species is calculated as one uncharged molecule in vacuum, in its lowest form found, whatever its form in a real solid, liquid or vapour. Molecules are chosen to fill series, and some have never been made.", "series": ["Loss of NCO from MMe3(NCO) as a radical, in the gas", "Loss of X from SnMe3X as a radical, in the gas", "Loss of NCO from Sn(NCO)Z3 as a radical, in the gas"], "method": {"program": "The DFT code, in Gaussian basis sets, with all electrons and scalar relativity (X2C).", "structures": "Shapes, conformers and spins were searched with the learned potential OrbMol-v2. The lowest few of each spin were then relaxed in PBE0-D3(BJ), which also gave the harmonic vibrations. That used x2c-TZVPPall on C and H, and the energies' basis on other atoms.", "energies": "Single points on those structures, each with a search for lower electronic states, in x2c-TZVPPall (quadruple zeta from K on) with added diffuse functions, and with no counterpoise correction. Open shells are unrestricted, and so is a singlet where that lowers it. Each species has the spin that is lowest in ωB97M-V, which is the main method. ωB97M(2) is a double hybrid.", "CCSD(T)": "On restricted Hartree–Fock orbitals, in x2c-TZVPPall, plus MP2's change on going to x2c-QZVPPall with added diffuse functions. Hf to Hg instead have cc-pwCVTZ-PP and cc-pwCVQZ-PP, with core potentials. The valence is correlated, with any shells just under it, and the rest is frozen. It isn't extrapolated to a complete basis.", "thermal_terms": "An ideal gas at 1 bar, of rigid rotors with PBE0-D3(BJ)'s unscaled harmonic vibrations. The entropy of modes under about 100 cm⁻¹ is damped by Grimme's formula. Only one conformer counts, so entropies and free energies of floppy molecules are rough. All the methods share these terms, and the spin–orbit shift.", "charges_and_bond_orders": "Intrinsic charges and spin populations come from the DFT code's own form of intrinsic atomic orbitals, and bond orders are Wiberg–Mayer indices in similar orbitals.", "spin_orbit_coupling": "Its shift is that of self-consistent two-component PBE0, in a triple-zeta basis with spin–orbit core potentials on heavy atoms. A light degenerate radical has its first-order lowering instead, and a free F, Cl or Br atom has its hydride's shift plus that lowering (an atom's from the DFT code's built-in PBE atom)."}, "check_against_measurements": "This reaction counts as unchecked, as the check had too few cases like it. On 36 measured main-group bond enthalpies (nearly all to H, halogens or alkyls, and none of them to Ga or In), ωB97M-V is off by a mean of 10 kJ/mol (3.1%), and passes the marks that were set beforehand.", "check_of_the_search": "Of 139 random reactions that were searched again, with 2.5 times the effort and other random starts, 0 of 263 species and 2 of 32 saddles came out over 4 kJ/mol lower. The largest fall in a barrier was 41 kJ/mol (13%). The reaction enthalpies moved by a mean of 0.1 kJ/mol (0.04%). That leaves out 1 whose repeat hadn't ended.", "products_less_reactants": {"enthalpy_at_298_K_kJ_per_mol": {"ωB97M-V": 405.4, "PBE0-D3(BJ)": 400.9, "r²SCAN-D4": 390.1, "ωB97M(2)": 414.6, "CCSD(T)": 409.7}, "agreement": "The 5 values agree on its sign. They span 25 kJ/mol, or 6% of ωB97M-V's.", "its_parts_kJ_per_mol": {"ωB97M-V electronic energy": 416.7, "spin–orbit shift": -0.9, "PBE0-D3(BJ) zero-point energy": -11.4, "heating to 298 K": 1.0}, "PBE0-D3(BJ)_entropy_at_298_K_J_per_mol_K": 149, "ωB97M-V_Gibbs_energy_at_1_bar_kJ_per_mol": {"298 K": 361, "500 K": 329, "700 K": 297}, "D3(BJ)_dispersion's_part_of_PBE0's_value_kJ_per_mol": 7.6}, "the_broken_bond_in_PBE0-D3(BJ)": {"ligand": "NCO", "distances_Å": {"Sn–N": 2.049}, "bond_order": 0.68, "relaxed_force_constant_N_per_m": 228, "ligand's_intrinsic_charge_e": -0.53, "ligand's_Bader_charge_e": -0.71, "electronic_energy_to_part_the_unrelaxed_fragments_kJ_per_mol": 424, "their_relaxation_afterwards_kJ_per_mol": {"the rest": -10, "the ligand": -3}}, "ceilings_on_the_rate": {"method": "A rough ceiling, as no path was searched: the equilibrium constant, times the rate at which the two products would rejoin if every collision of hard spheres 5 Å across did so, and at most kT/h. A barrier to rejoining, a change of spin or the need to line up makes the real rate lower, perhaps by powers of ten. It's the forward rate alone, in the high-pressure limit, so a small molecule at a reactor's pressure can be far slower, and a surface far faster. The rates aren't checked against measurements, and an error of 10 kJ/mol changes one 8-fold at 300 °C. The methods share their entropies, whose error can be tenfold too, and isn't in the spread.", "200 °C": {"log10_of_the_rate_per_s": {"ωB97M-V": -27.0, "PBE0-D3(BJ)": -26.5, "r²SCAN-D4": -25.3, "ωB97M(2)": -28.0, "CCSD(T)": -27.4}, "spread_across_methods_in_powers_of_ten": 2.7, "in_ωB97M-V": {"set_by": "the products' parting", "ΔH_kJ_per_mol": 404, "log10_of_the_prefactor_of_exp(−ΔH/RT)_per_s": 17.7}}, "300 °C": {"log10_of_the_rate_per_s": {"ωB97M-V": -19.1, "PBE0-D3(BJ)": -18.7, "r²SCAN-D4": -17.7, "ωB97M(2)": -20.0, "CCSD(T)": -19.5}, "spread_across_methods_in_powers_of_ten": 2.2, "in_ωB97M-V": {"set_by": "the products' parting", "ΔH_kJ_per_mol": 404, "log10_of_the_prefactor_of_exp(−ΔH/RT)_per_s": 17.7}}, "400 °C": {"log10_of_the_rate_per_s": {"ωB97M-V": -13.6, "PBE0-D3(BJ)": -13.3, "r²SCAN-D4": -12.4, "ωB97M(2)": -14.3, "CCSD(T)": -14.0}, "spread_across_methods_in_powers_of_ten": 1.9, "in_ωB97M-V": {"set_by": "the products' parting", "ΔH_kJ_per_mol": 403, "log10_of_the_prefactor_of_exp(−ΔH/RT)_per_s": 17.6}}}, "species": [{"species": "SnMe3(NCO)", "name": "(isocyanato)trimethyltin", "formula": "C4H9NOSn", "spin": "singlet", "starts_relaxed": {"by the learned potential": 24, "by DFT, until clearly higher": 2}, "in_PBE0-D3(BJ)": {"bonds_to_the_centre": [{"ligand": "Me", "count": 3, "distances_Å": {"Sn–C": 2.136}, "bond_order": 0.88, "relaxed_force_constant_N_per_m": 218, "ligand's_intrinsic_charge_e": -0.27}, {"ligand": "NCO", "count": 1, "distances_Å": {"Sn–N": 2.049}, "bond_order": 0.68, "relaxed_force_constant_N_per_m": 228, "ligand's_intrinsic_charge_e": -0.53}], "angles_degrees": {"C–Sn–C": [114], "C–Sn–N": [104, 106]}, "centre's_charge_e": {"intrinsic": 1.34, "Bader": 1.78}, "dipole_moment_D": 4.55, "highest_filled_level_eV": -7.69, "orbital_gap_eV": 7.08, "zero_point_energy_kJ_per_mol": 318.3, "entropy_at_298_K_J_per_mol_K": 456, "strongest_harmonic_infrared_bands_[cm⁻¹,km/mol]": [[416, 64], [548, 54], [729, 38], [790, 176], [2342, 1499]], "atoms_Å": "Sn 0.000 0.000 0.000; C 2.041 -0.349 -0.524; H 2.109 -1.209 -1.189; H 2.624 -0.547 0.374; H 2.456 0.523 -1.031; C -0.273 1.500 1.490; H 0.350 1.276 2.354; H -1.317 1.518 1.800; H -0.001 2.481 1.100; C -1.306 0.201 -1.673; H -2.338 0.235 -1.325; H -1.184 -0.653 -2.337; H -1.085 1.115 -2.224; O 0.086 -3.881 1.553; C -0.245 -2.805 1.226; N -0.640 -1.718 0.916"}}, {"species": "SnMe3", "name": "trimethyltin", "formula": "C3H9Sn", "spin": "doublet", "⟨S²⟩_in_ωB97M-V": 0.752, "starts_relaxed": {"by the learned potential": 16, "by DFT, until clearly higher": 1}, "in_PBE0-D3(BJ)": {"bonds_to_the_centre": [{"ligand": "Me", "count": 3, "distances_Å": {"Sn–C": 2.164}, "bond_order": 0.91, "relaxed_force_constant_N_per_m": 194, "ligand's_intrinsic_charge_e": -0.28}], "angles_degrees": {"C–Sn–C": [108]}, "centre's_charge_e": {"intrinsic": 0.84, "Bader": 1.14}, "centre's_intrinsic_spin_population": 0.81, "dipole_moment_D": 0.38, "highest_filled_level_eV": -5.3, "orbital_gap_eV": 2.93, "zero_point_energy_kJ_per_mol": 280.2, "entropy_at_298_K_J_per_mol_K": 373, "strongest_harmonic_infrared_bands_[cm⁻¹,km/mol]": [[513, 70], [776, 134], [3052, 39], [3145, 23], [3166, 16]], "atoms_Å": "Sn 0.000 0.000 0.000; C 1.465 -0.328 1.559; H 2.473 -0.183 1.174; H 1.284 0.391 2.361; H 1.377 -1.337 1.961; C -1.965 -0.223 0.880; H -2.063 0.494 1.698; H -2.096 -1.230 1.273; H -2.740 -0.026 0.140; C 0.196 2.050 -0.667; H -0.552 2.279 -1.426; H 0.046 2.709 0.191; H 1.188 2.225 -1.080"}}, {"species": "NCO", "name": "the neutral radical of the isocyanato ligand", "formula": "CNO", "smiles": "[N]=C=O", "spin": "doublet", "⟨S²⟩_in_ωB97M-V": 0.764}], "run_times": ["search over shapes, conformers and spins, with the learned potential OrbMol-v2, 3 runs (3 to 16 atoms): 10 to 125 s each on 4 vCPUs (AMD EPYC).", "PBE0-D3(BJ) relaxations and vibrations, in the DFT code (16 atoms): 232 s on 8 vCPUs (AMD EPYC).", "single points in four functionals, with PBE0's charges and bond orders, in the DFT code (16 atoms): 102 s on 8 vCPUs (AMD EPYC).", "PBE0-D3(BJ) relaxations and vibrations, in the DFT code, 2 runs (3 to 13 atoms): 67 to 248 s each on 4 vCPUs (AMD EPYC, Intel Xeon).", "single points in four functionals, with PBE0's charges and bond orders, in the DFT code, 2 runs (3 to 13 atoms): 20 to 102 s each on 4 vCPUs (AMD EPYC).", "PBE0 single points without and with spin–orbit coupling, in the DFT code, 3 runs (3 to 16 atoms): 14 to 35 s each on 4 vCPUs (AMD EPYC).", "CCSD(T) in a triple-zeta basis, and MP2 in a quadruple-zeta one, in the DFT code, 2 runs (13 to 16 atoms): 183 to 254 s each on 16 vCPUs (AMD EPYC).", "CCSD(T) in a triple-zeta basis, and MP2 in a quadruple-zeta one, in the DFT code (3 atoms): 20 s on 4 vCPUs (AMD EPYC).", "PBE0-D3(BJ) single points of the two unrelaxed fragments, in the DFT code (13 atoms): 10 s on 4 vCPUs (AMD EPYC)."]}